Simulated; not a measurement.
{"formula": "ScHfGa4", "space_group": "Immm", "property": "relaxed structure and formation energy", "method": {"name": "r²SCAN", "program": "dft", "known_error": "On alloys and other crystals with few anions or none in our tests, it missed measured formation enthalpies by 0.05 eV per atom and volumes by 1.5% on average. Its competing phases and elements may have used any of our builds. Put on one zero, their energies agreed within 0.13 meV per atom in nine of ten, but about one magnetic run in fifty ended in another state."}, "notes": ["A learned potential took the relaxation's first steps, and DFT finished it. No distortion of lower symmetry was looked for, except any that an order of spins or orbitals brings, so the crystal may be unstable against one.", "The values with spin–orbit coupling rest on a further run, with no atom moved. All the others leave it out.", "The hull is built from a list of measured and predicted phases of these elements, in the same method. Most of those were relaxed by a learned potential and then loosely by DFT, which in a few left the potential's cell as it was.", "In our tests the cohesive energies of 22 transition metals missed by 0.4 eV per atom on average, and a compound carries its elements' errors in proportion.", "The states at the Fermi level are averaged over about 0.1 eV.", "The formation energy is relative to hcp Sc (ferromagnetic in r²SCAN, unlike the real metal; the moments lower that metal by about 40 meV per Sc atom), hcp Hf and α-Ga.", "Our list of phases has no other structure of this formula, so none was compared."], "values": {"formation_energy_eV_per_atom": -0.497, "energy_above_hull_meV_per_atom": 66, "cohesive_energy_eV_per_atom": 4.12, "band_gap_eV": 0.0, "states_at_fermi_level_per_eV_per_atom": 0.27, "unenhanced_sommerfeld_coefficient_mJ_per_K2_per_mol_of_atoms": 0.64, "density_g_per_cm3": 8.1, "volume_Å3_per_atom": 17.15, "magnetic_order": "none", "formation_energy_with_spin_orbit_eV_per_atom": -0.496, "band_gap_with_spin_orbit_eV": 0.0, "states_at_fermi_level_with_spin_orbit_per_eV_per_atom": 0.27, "dimensions_of_bonding": 3, "is_polar": false, "nearest_neighbours_Å": {"Ga–Ga": 2.46, "Sc–Ga": 2.94, "Hf–Ga": 2.95}, "neighbours": {"Sc": "12 Ga (8 at 2.94 and 4 at 2.97 Å) and 2 Hf at 3.27 Å", "Hf": "12 Ga (4 at 2.95 and 8 at 2.97 Å) and 2 Sc at 3.27 Å", "Ga": "3 Ga at 2.46 Å, 3 Sc (2 at 2.94 and 1 at 2.97 Å) and 3 Hf (1 at 2.95 and 2 at 2.97 Å)"}, "lowest_mixture_of_other_formulas": [{"formula": "HfGa2", "space_group": "I4_1/amd", "share_of_atoms": 0.5, "formation_energy_eV_per_atom": -0.501, "structure_is_from": "the Materials Project"}, {"formula": "ScGa2", "space_group": "Imma", "share_of_atoms": 0.5, "formation_energy_eV_per_atom": -0.624, "structure_is_from": "the Materials Project"}], "energy_above_that_mixture_meV_per_atom": 66}, "structure": {"cell": {"a": 4.257, "b": 6.544, "c": 7.388}, "sites": [["Sc", "2a", 0, 0, 0], ["Hf", "2d", 0.5, 0, 0.5], ["Ga", "8l", 0, 0.2535, 0.3337]], "relaxed_in": "r²SCAN", "before_relaxation": {"source": "a calculated one from the Alexandria database", "space_group": "Immm", "cell": {"a": 4.354, "b": 6.431, "c": 7.518}, "sites": [["Sc", "2a", 0, 0, 0], ["Hf", "2d", 0.5, 0, 0.5], ["Ga", "8l", 0, 0.2529, 0.3336]]}}, "notes_on_the_results": {"notes": ["No lower state came from starting with parallel or opposed spins."]}, "run_times": {"relaxation_and_ground_state": ["The learned potential PET-MAD, first guess at the structure, which DFT may not use (6 atoms): 15 s on 4 vCPUs (Intel Xeon).", "r²SCAN single point, 8 runs: from 8 s (6 atoms, 384 k-points, light settings) to 25 s (12 atoms, 180 k-points, spin-polarised, light settings) on 4 vCPUs, summing to 1.8 min.", "r²SCAN single point, 3 runs (12 atoms, 192 k-points, spin-polarised, light settings): 13 to 15 s each on 16 vCPUs (AMD EPYC), summing to 42 s.", "r²SCAN relaxation (6 atoms, 360 k-points, 4 steps): 17 s on 4 vCPUs (AMD EPYC).", "r²SCAN relaxation (6 atoms, 864 k-points, 4 steps): 11 s on 16 vCPUs (AMD EPYC).", "r²SCAN single point with band energies (6 atoms, 500 k-points, bands at 356 k-points): 9 s on 16 vCPUs (AMD EPYC).", "r²SCAN single point with density of states (6 atoms, 256 k-points, 2,048-point k-mesh for the density of states): 22 s on 4 vCPUs (AMD EPYC).", "r²SCAN+SOC single point with density of states (6 atoms, 256 k-points, 2,048-point k-mesh for the density of states): 21 s on 16 vCPUs (AMD EPYC).", "Together these used 33 vCPU-minutes."]}}